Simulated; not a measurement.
{"formula": "Sc2WO6", "space_group": "P321", "property": "Seebeck coefficient against doping and temperature", "of": {"carriers": "holes"}, "method": {"name": "Boltzmann equation at a constant relaxation time, on r²SCAN's bands with spin–orbit coupling", "program": "The DFT code and BoltzTraP2 26.3.1", "known_error": "In our only tests with gaps over 1 eV in r²SCAN, on three oxides and TiCoSb, whose gaps reach 2.2 eV, it fell short of all 14 measured coefficients, typically by a third."}, "notes": ["BoltzTraP2 interpolated the bands from 43 k-points that symmetry leaves distinct, and misses further points near the edges by about 4 meV.", "Each mass is that of one parabolic band with as many holes and the same conductivity or Seebeck coefficient.", "The values without an axis are for grains of all orientations side by side.", "While one sign of carrier conducts, the coefficient depends on how the relaxation time changes with energy, and not on its length. The second set of values has scattering in proportion to the density of states, which in doped crystals missed measurements by more, nearly always falling short, and sometimes had the wrong sign.", "Doping only moves the Fermi level in the static crystal's bands, which is crude at 10²¹ per cm³. Phonon drag and polarons are left out, and whether the crystal can be so doped or so heated isn't calculated.", "The remaining notes are on the crystal's structure and ground state.", "In a wide-gap oxide of Ti, V, Nb, Ta, Mo or W, the gap in r²SCAN is typically 0 to 15% below the measured edge of absorption, by our tests."], "caution": "Some of these results are doubtful; see the notes after them.", "values": {"net_doping_per_cm3": [1e+18, 1e+19, 1e+20, 1e+21], "seebeck_coefficient_microvolt_per_K": {"300 K": [762, 564, 366, 170], "600 K": [825, 627, 428, 231], "900 K": [870, 672, 473, 276]}, "seebeck_coefficient_with_scattering_by_density_of_states_microvolt_per_K": {"300 K": [700, 502, 307, 133], "600 K": [800, 602, 404, 211], "900 K": [854, 655, 457, 262]}, "seebeck_coefficient_by_axis_microvolt_per_K": {"a": {"300 K": [761, 562, 365, 171], "600 K": [819, 621, 422, 224], "900 K": [858, 660, 462, 264]}, "c": {"300 K": [764, 566, 367, 170], "600 K": [830, 631, 433, 236], "900 K": [878, 680, 481, 285]}}, "conductivity_over_relaxation_time_1e18_per_ohm_m_s": {"300 K": [0.0045, 0.045, 0.44, 3.9], "600 K": [0.0026, 0.026, 0.26, 2.4], "900 K": [0.0019, 0.019, 0.19, 1.8]}, "conductivity_over_relaxation_time_by_axis_1e18_per_ohm_m_s": {"a": {"300 K": [0.0029, 0.029, 0.29, 2.5], "600 K": [0.0017, 0.017, 0.16, 1.5], "900 K": [0.0012, 0.012, 0.12, 1.1]}, "c": {"300 K": [0.0076, 0.076, 0.75, 6.6], "600 K": [0.0044, 0.044, 0.44, 4.1], "900 K": [0.0034, 0.034, 0.33, 3.2]}}, "fermi_level_below_the_valence_band_top_eV": {"300 K": [-0.17, -0.11, -0.05, 0.02], "600 K": [-0.4, -0.29, -0.17, -0.04], "900 K": [-0.65, -0.47, -0.3, -0.11]}, "conductivity_mass_in_electron_masses": {"300 K": [6.3, 6.3, 6.4, 7.3], "600 K": [11, 11, 11, 12], "900 K": [15, 15, 15, 16]}, "seebeck_mass_in_electron_masses": {"300 K": [8.0, 8.0, 8.0, 7.4], "600 K": [6.5, 6.5, 6.5, 6.3], "900 K": [6.1, 6.1, 6.1, 6.0]}, "highest_power_factor_over_relaxation_time_1e10_W_per_m_K2_s": {"300 K": 11, "600 K": 13, "900 K": 14}, "doping_at_that_power_factor_per_cm3": {"300 K": 8e+20, "600 K": 1e+21, "900 K": 1e+21}, "seebeck_coefficient_at_that_power_factor_microvolt_per_K": {"300 K": 190, "600 K": 231, "900 K": 276}, "gap_of_these_bands_eV": 3.43}, "structure": {"cell": {"a": 8.737, "c": 4.773}, "sites": [["Sc", "3e", 0.3665, 0, 0], ["Sc", "3f", 0.7027, 0, 0.5], ["W", "1a", 0, 0, 0], ["W", "2d", "1/3", "2/3", 0.4995], ["O", "6g", 0.0891, 0.2094, 0.2226], ["O", "6g", 0.1245, 0.5805, 0.2746], ["O", "6g", 0.2229, 0.4568, 0.7248]], "relaxed_in": "r²SCAN", "starting_structure": "a guess, made by putting other elements into another crystal's structure, and relaxing or resizing it with learned potentials"}, "ground_state": {"method": "r²SCAN", "program": "dft", "energy_above_hull_meV_per_atom": 0, "magnetic_order": "none"}, "notes_on_the_results": {"notes": ["The holes are so heavy that they may hop rather than move in bands, which the calculation assumes.", "The bands have a gap of 3.43 eV, against a gap of 3.49 eV without spin–orbit coupling.", "Within 0.3 eV of their top, the valence bands have maxima at A (one valley, shared by 2 bands), at M (3 valleys, 0.01 eV lower), at K (2 valleys, in one spin–orbit branch, 0.06 eV lower), at K (2 valleys, 0.13 eV lower) and further off at other points. Valleys with a barrier of under 15 meV between them count as one. Where the coupling parts the spins, a valley that is named for a point may lie beside it.", "The highest power factor is sought among the dopings of 10¹⁷ to 10²¹ per cm³ that give the coefficient the carriers' own sign, and leave the Fermi level within 0.5 eV of the gap. At 600 and 900 K it is still rising at one of those limits."]}, "run_times": {"this_property": ["r²SCAN+SOC single point with band energies, 2 runs (27 atoms, 36 k-points): 36 s (bands at 27 k-points) and 55 s (bands at 56 k-points) on 16 vCPUs (AMD EPYC).", "BoltzTraP2, band interpolation and Boltzmann transport (27 atoms, 54 bands, 43 irreducible k-points): 7 s on 4 vCPUs (AMD EPYC).", "BoltzTraP2, band interpolation and search for valleys (27 atoms, 54 bands, 43 irreducible k-points): 2 s on 4 vCPUs (AMD EPYC).", "Together these used 25 vCPU-minutes."]}}